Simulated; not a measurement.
{"material": "amorphous Nb₂O₅ on monolayer MoS₂", "family": "amorphous insulators on monolayer channels", "design": {"channel": "MoS2", "host": "Nb", "guest": null, "share": 0.3, "nitrogen": 0}, "what": "one periodic stack of amorphous Nb₂O₅ and monolayer MoS₂, with two interfaces", "formula": "Mo12Nb32H8O84S24", "method": "A stack is periodic, with one perfect trigonal prismatic sheet of 12 formula units between the two faces of a film of the insulator. The film was melted and quenched alone by the learned potential PET-MAD, with every mass set to 25 u, and four hydrogens on each face, which extra anions balance (two H₂O in an oxide). Restraints kept it within 21 Å, the anions apart, and each hydrogen on an anion near its face. That potential, with D3's dispersion, laid the sheet on the film and set the stack's height. Then r²SCAN+rVV10 relaxed its atoms for up to about eight steps at Γ, and r²SCAN at one other k-point lined up the sheet and the film's middle by the potentials at their atoms. The insulator's edges are medians over 6 cells of the glass alone, which PET-MAD quenched and r²SCAN relaxed. They are from PBE0 with 1/ε∞ of exact exchange, in one snapshot of PET-MAD's zero-point and 300 K vibrations. The sheet is cut from the 2H crystal, as r²SCAN+rVV10 relaxes that. Its edges are the free sheet's in HSE06, each moved as spin–orbit coupling moves r²SCAN's. The code is our DFT code, but for the crystal, the spin–orbit shifts and the glass's ε∞, which are VASP's.", "check_against_measurements": {"summary": "This method failed its check, against 20 barriers for holes by photoemission on MoS₂ and WS₂ of one or more layers. A change of insulator was 1.31 eV off (root mean square), where 0.5 was allowed and predicting no change gives 1.28. The values were 1.0 eV off, and the worst, one each of TiO₂ and ZnO, 2.5 eV. Three changes of channel on silica were 0.95 eV off, against 0.57. Six conduction edges by internal photoemission were from 0.4 eV too low to 1.4 eV too high. These figures are from before hydrogen was tethered to the anions in the melt. The channel's gap, which the barrier for electrons subtracts, is unchecked, as are the density, the permittivity and the bonds.", "properties": {}}, "caveats": ["The barriers rest on the dipoles of the film's faces, which the potential and the assumed amount of hydrogen set, and the standard errors leave that out. The potential feels no long-range field, and nothing keeps a film unpolarised. So a stack's barriers are for the film's middle, between faces whose own can differ by 2 eV. An insulator that is grown on a sheet may meet it quite differently, and its screening of the sheet's gap isn't included.", "A stack has a gap if r²SCAN gives it over 0.3 eV at its one k-point. The others are averaged in, and the mean is unsound if they are the majority.", "By our own rule, a cell is partly crystallised if its cations' strongest Bragg peak is over half a perfect crystal's. Glassy ones have 0.15 to 0.4 of it, and some lie between.", "The hybrid's gaps of these glasses can miss those of real films by about 2 eV either way. Silica's is 9.9 eV against a measured 8.9 (Afanas'ev and Stesmans, 2000).", "The quick quench leaves defects in some films, such as molecules of water, or silicon with under four anions."], "this_stack": {"electron_barrier_ev": 0.081, "hole_barrier_ev": 3.098, "r2scan_gap_at_one_k_point_ev": 1.303}, "mean_of_all_stacks": {"electron_barrier_ev": 0.379, "hole_barrier_ev": 2.801, "percent_with_a_gap": 100.0}, "partly_crystallised": false, "strongest_bragg_peak_of_the_cations": 0.206, "closest_pair_across_without_hydrogen": {"atoms": "S–O", "angstrom": 2.87}, "hydrogens_on_no_anion": 0, "oxygens_with_two_or_more_hydrogens": 2, "quench_ps": 13.8, "structure_from_learned_potential": {"lattice_angstrom": [[11.0, 0.0, 0.0], [-5.5, 9.526, 0.0], [0.0, 0.0, 27.63]], "sites_fractional": [["Mo", 0.1673, 0.6572, 0.0545], ["S", 0.8346, 0.3238, 0.998], ["S", 0.8352, 0.324, 0.1096], ["Mo", 0.3334, 0.9899, 0.0545], ["S", 0.0016, 0.658, 0.9983], ["S", 0.0014, 0.6577, 0.1109], ["Mo", 0.1667, 0.1561, 0.0546], ["S", 0.8348, 0.8238, 0.9982], ["S", 0.8345, 0.8243, 0.1109], ["Mo", 0.334, 0.4902, 0.0543], ["S", 0.0008, 0.156, 0.9981], ["S", 0.0005, 0.1571, 0.1107], ["Mo", 0.5008, 0.8239, 0.0547], ["S", 0.1678, 0.4909, 0.998], ["S", 0.167, 0.4902, 0.1105], ["Mo", 0.5008, 0.3233, 0.054], ["S", 0.1671, 0.9901, 0.9984], ["S", 0.1677, 0.9905, 0.1109], ["Mo", 0.6683, 0.6571, 0.0544], ["S", 0.3328, 0.3227, 0.9982], ["S", 0.3341, 0.3235, 0.1106], ["Mo", 0.8343, 0.9901, 0.0545], ["S", 0.5012, 0.658, 0.9984], ["S", 0.5009, 0.6572, 0.1108], ["Mo", 0.6675, 0.1563, 0.0541], ["S", 0.3341, 0.8236, 0.9984], ["S", 0.3338, 0.8242, 0.1108], ["Mo", 0.8358, 0.4912, 0.0545], ["S", 0.5002, 0.1563, 0.9979], ["S", 0.5008, 0.1571, 0.1105], ["Mo", 0.0011, 0.8238, 0.0547], ["S", 0.6702, 0.4908, 0.9987], ["S", 0.6675, 0.4893, 0.1103], ["Mo", 0.0013, 0.3231, 0.054], ["S", 0.6675, 0.9893, 0.9982], ["S", 0.6678, 0.9908, 0.1107], ["O", 0.688, 0.1004, 0.4977], ["O", 0.4623, 0.9752, 0.4312], ["O", 0.9619, 0.014, 0.7591], ["O", 0.3293, 0.649, 0.4326], ["O", 0.8923, 0.1319, 0.4321], ["Nb", 0.0028, 0.1829, 0.7117], ["Nb", 0.6519, 0.9338, 0.7102], ["O", 0.5718, 0.5613, 0.7654], ["Nb", 0.0323, 0.9685, 0.2836], ["Nb", 0.7925, 0.8676, 0.5498], ["O", 0.7971, 0.2333, 0.312], ["O", 0.3103, 0.4289, 0.3843], ["O", 0.7973, 0.572, 0.5988], ["O", 0.7578, 0.7798, 0.6106], ["Nb", 0.4281, 0.1055, 0.3912], ["O", 0.3146, 0.8298, 0.6872], ["O", 0.2525, 0.0881, 0.5386], ["Nb", 0.7308, 0.1382, 0.565], ["O", 0.3483, 0.478, 0.6909], ["O", 0.3919, 0.3106, 0.7347], ["O", 0.0879, 0.3861, 0.4504], ["O", 0.9385, 0.4509, 0.3756], ["O", 0.9201, 0.7808, 0.7901], ["O", 0.0379, 0.3278, 0.6665], ["O", 0.2117, 0.1247, 0.8516], ["O", 0.4988, 0.7637, 0.3436], ["Nb", 0.3394, 0.2944, 0.6657], ["O", 0.2592, 0.3387, 0.6146], ["O", 0.5535, 0.3946, 0.6577], ["Nb", 0.0431, 0.9128, 0.4011], ["O", 0.6854, 0.9584, 0.5804], ["Nb", 0.3765, 0.258, 0.5055], ["O", 0.5374, 0.2662, 0.353], ["Nb", 0.2932, 0.6486, 0.6925], ["O", 0.0702, 0.7579, 0.5914], ["O", 0.7627, 0.3377, 0.5472], ["O", 0.365, 0.8797, 0.5946], ["O", 0.912, 0.0496, 0.5193], ["Nb", 0.68, 0.3832, 0.5943], ["O", 0.0051, 0.9424, 0.5921], ["O", 0.7532, 0.2551, 0.2159], ["O", 0.4161, 0.4574, 0.4932], ["Nb", 0.0499, 0.2131, 0.4809], ["O", 0.6836, 0.9115, 0.7757], ["O", 0.2065, 0.6509, 0.3574], ["Nb", 0.0502, 0.9095, 0.7464], ["O", 0.8447, 0.8384, 0.4069], ["O", 0.0318, 0.8291, 0.3319], ["O", 0.5244, 0.4896, 0.9154], ["O", 0.9291, 0.0762, 0.2701], ["O", 0.8923, 0.7804, 0.5232], ["Nb", 0.4013, 0.8097, 0.3856], ["O", 0.9797, 0.6141, 0.2831], ["O", 0.9037, 0.9958, 0.8575], ["O", 0.2242, 0.992, 0.7753], ["O", 0.3843, 0.9474, 0.3478], ["O", 0.2444, 0.5874, 0.6265], ["O", 0.7987, 0.5504, 0.3487], ["O", 0.3691, 0.4284, 0.8306], ["O", 0.9135, 0.2364, 0.5883], ["Nb", 0.907, 0.137, 0.3297], ["O", 0.7046, 0.5683, 0.218], ["Nb", 0.1746, 0.4613, 0.3902], ["O", 0.8075, 0.3752, 0.6502], ["O", 0.0844, 0.5648, 0.7078], ["O", 0.1447, 0.1517, 0.6871], ["O", 0.6343, 0.7512, 0.5114], ["Nb", 0.093, 0.8951, 0.5338], ["Nb", 0.8102, 0.6283, 0.2773], ["O", 0.3155, 0.6051, 0.7586], ["Nb", 0.3298, 0.4374, 0.7627], ["O", 0.192, 0.8008, 0.5118], ["O", 0.7746, 0.449, 0.7412], ["Nb", 0.9029, 0.4068, 0.7069], ["O", 0.2055, 0.212, 0.462], ["O", 0.0786, 0.9472, 0.4672], ["Nb", 0.4245, 0.001, 0.6472], ["O", 0.0487, 0.7428, 0.4102], ["Nb", 0.4744, 0.6356, 0.4726], ["O", 0.831, 0.0231, 0.6822], ["Nb", 0.7408, 0.3479, 0.3451], ["Nb", 0.0217, 0.6377, 0.3517], ["Nb", 0.8103, 0.8715, 0.8142], ["O", 0.5878, 0.8514, 0.4293], ["O", 0.2446, 0.0594, 0.3896], ["Nb", 0.1081, 0.384, 0.5961], ["Nb", 0.6971, 0.0586, 0.4325], ["O", 0.6762, 0.7202, 0.8516], ["O", 0.7069, 0.4043, 0.2784], ["O", 0.741, 0.9892, 0.3609], ["O", 0.7771, 0.6644, 0.6882], ["O", 0.6525, 0.4186, 0.8387], ["O", 0.1392, 0.3036, 0.7619], ["O", 0.1378, 0.3132, 0.538], ["O", 0.5734, 0.6215, 0.4156], ["O", 0.8735, 0.2465, 0.7405], ["O", 0.7203, 0.7168, 0.3148], ["O", 0.3637, 0.6782, 0.5259], ["O", 0.0824, 0.515, 0.5589], ["O", 0.5157, 0.766, 0.6872], ["O", 0.6831, 0.1999, 0.3999], ["O", 0.0166, 0.0438, 0.3512], ["O", 0.4575, 0.2111, 0.458], ["O", 0.1966, 0.064, 0.2598], ["Nb", 0.6732, 0.772, 0.3728], ["O", 0.0591, 0.3133, 0.3442], ["Nb", 0.5583, 0.5187, 0.8544], ["O", 0.3487, 0.1148, 0.6514], ["O", 0.9202, 0.8056, 0.2443], ["Nb", 0.6486, 0.5049, 0.7167], ["O", 0.041, 0.8388, 0.685], ["O", 0.5911, 0.1469, 0.6062], ["O", 0.5735, 0.0451, 0.6961], ["O", 0.5118, 0.3365, 0.5572], ["Nb", 0.237, 0.7049, 0.5588], ["Nb", 0.9209, 0.7632, 0.6266], ["H", 0.8387, 0.3161, 0.1988], ["H", 0.7829, 0.2294, 0.2455], ["H", 0.7314, 0.6459, 0.1961], ["H", 0.7054, 0.3513, 0.249], ["H", 0.2356, 0.0496, 0.8054], ["H", 0.2554, 0.2258, 0.8485], ["H", 0.6749, 0.3634, 0.8598], ["H", 0.1129, 0.0917, 0.8577]]}, "structure_after_r2scan": {"lattice_angstrom": [[11.0, 0.0, 0.0], [-5.5, 9.526, 0.0], [0.0, 0.0, 27.63]], "sites_fractional": [["Mo", 0.2009, 0.6785, 0.0568], ["S", 0.8678, 0.3452, 0.0001], ["S", 0.8687, 0.3459, 0.1124], ["Mo", 0.3673, 0.0118, 0.0567], ["S", 0.0348, 0.6792, 0.0001], ["S", 0.0344, 0.6788, 0.1134], ["Mo", 0.2006, 0.1782, 0.057], ["S", 0.8678, 0.8456, 0.0002], ["S", 0.8671, 0.845, 0.1132], ["Mo", 0.3678, 0.5117, 0.0565], ["S", 0.0343, 0.1779, 0.0002], ["S", 0.0341, 0.1783, 0.1134], ["Mo", 0.5343, 0.8454, 0.0571], ["S", 0.2012, 0.512, 0.0001], ["S", 0.2013, 0.5117, 0.1131], ["Mo", 0.534, 0.345, 0.0562], ["S", 0.2005, 0.0118, 0.0003], ["S", 0.2008, 0.0116, 0.1135], ["Mo", 0.701, 0.6785, 0.0564], ["S", 0.3661, 0.3439, 0.0002], ["S", 0.3681, 0.3453, 0.1132], ["Mo", 0.8673, 0.0119, 0.0568], ["S", 0.5344, 0.6794, 0.0003], ["S", 0.5345, 0.6781, 0.1133], ["Mo", 0.7003, 0.1782, 0.0566], ["S", 0.3677, 0.8451, 0.0003], ["S", 0.3672, 0.8453, 0.1134], ["Mo", 0.8684, 0.5127, 0.0566], ["S", 0.5338, 0.1781, 0.9998], ["S", 0.5337, 0.1788, 0.1129], ["Mo", 0.0342, 0.8452, 0.0569], ["S", 0.7025, 0.5121, 0.0002], ["S", 0.701, 0.5113, 0.1125], ["Mo", 0.0351, 0.345, 0.0565], ["S", 0.7004, 0.0114, 0.0003], ["S", 0.7009, 0.0125, 0.1134], ["O", 0.6567, 0.0767, 0.4991], ["O", 0.436, 0.9599, 0.4323], ["O", 0.977, 0.0374, 0.7582], ["O", 0.3016, 0.629, 0.4336], ["O", 0.8665, 0.1014, 0.4374], ["Nb", 0.0089, 0.1971, 0.7169], ["Nb", 0.6637, 0.931, 0.7036], ["O", 0.5843, 0.5701, 0.7617], ["Nb", 0.0032, 0.9528, 0.2842], ["Nb", 0.7721, 0.8608, 0.5538], ["O", 0.7686, 0.215, 0.3127], ["O", 0.2832, 0.4241, 0.377], ["O", 0.7822, 0.5609, 0.5935], ["O", 0.7443, 0.7729, 0.6143], ["Nb", 0.4043, 0.0907, 0.3919], ["O", 0.3232, 0.8283, 0.6843], ["O", 0.235, 0.0815, 0.5366], ["Nb", 0.7421, 0.1296, 0.5629], ["O", 0.3544, 0.473, 0.6879], ["O", 0.4164, 0.3242, 0.7336], ["O", 0.0651, 0.3551, 0.4508], ["O", 0.9133, 0.4388, 0.3774], ["O", 0.9513, 0.8123, 0.7785], ["O", 0.0565, 0.3351, 0.6672], ["O", 0.2259, 0.1295, 0.8427], ["O", 0.4689, 0.7489, 0.3451], ["Nb", 0.3407, 0.2902, 0.6651], ["O", 0.2575, 0.3264, 0.6128], ["O", 0.5503, 0.3782, 0.6545], ["Nb", 0.0138, 0.9075, 0.4035], ["O", 0.6668, 0.9521, 0.5898], ["Nb", 0.3661, 0.2535, 0.5048], ["O", 0.5181, 0.2531, 0.3545], ["Nb", 0.3084, 0.6529, 0.6876], ["O", 0.0548, 0.7486, 0.5884], ["O", 0.7633, 0.322, 0.5467], ["O", 0.3485, 0.8766, 0.5918], ["O", 0.8729, 0.054, 0.5285], ["Nb", 0.6741, 0.3691, 0.5922], ["O", 0.9892, 0.933, 0.5906], ["O", 0.7156, 0.2348, 0.2145], ["O", 0.4062, 0.4568, 0.498], ["Nb", 0.0385, 0.1878, 0.4803], ["O", 0.6957, 0.9065, 0.7679], ["O", 0.175, 0.6395, 0.3615], ["Nb", 0.0818, 0.9505, 0.7343], ["O", 0.8132, 0.8204, 0.4065], ["O", 0.0105, 0.8233, 0.3346], ["O", 0.5463, 0.5038, 0.9158], ["O", 0.9006, 0.0602, 0.2705], ["O", 0.8687, 0.7783, 0.5218], ["Nb", 0.3721, 0.794, 0.3877], ["O", 0.9602, 0.6093, 0.2869], ["O", 0.9225, 0.9992, 0.8525], ["O", 0.2505, 0.0044, 0.765], ["O", 0.3585, 0.9336, 0.3487], ["O", 0.2466, 0.5851, 0.6231], ["O", 0.7743, 0.5407, 0.3504], ["O", 0.3873, 0.4433, 0.8294], ["O", 0.9146, 0.2375, 0.5949], ["Nb", 0.8758, 0.1204, 0.33], ["O", 0.6613, 0.5456, 0.223], ["Nb", 0.1462, 0.4481, 0.3907], ["O", 0.8171, 0.3856, 0.649], ["O", 0.091, 0.5703, 0.7053], ["O", 0.1559, 0.1428, 0.6924], ["O", 0.614, 0.7498, 0.5144], ["Nb", 0.0726, 0.8928, 0.5331], ["Nb", 0.7795, 0.6119, 0.2782], ["O", 0.3303, 0.6133, 0.7548], ["Nb", 0.3502, 0.4526, 0.7626], ["O", 0.1693, 0.7994, 0.5089], ["O", 0.7748, 0.4415, 0.7422], ["Nb", 0.9118, 0.4181, 0.7055], ["O", 0.2112, 0.2233, 0.4594], ["O", 0.0383, 0.9712, 0.47], ["Nb", 0.4329, 0.0017, 0.6434], ["O", 0.0214, 0.7419, 0.4143], ["Nb", 0.4544, 0.6307, 0.4753], ["O", 0.8476, 0.0352, 0.6802], ["Nb", 0.7204, 0.3332, 0.347], ["Nb", 0.9915, 0.6312, 0.354], ["Nb", 0.8318, 0.8768, 0.8084], ["O", 0.557, 0.8321, 0.4306], ["O", 0.2207, 0.0447, 0.3933], ["Nb", 0.108, 0.3783, 0.5958], ["Nb", 0.6735, 0.0399, 0.4347], ["O", 0.7062, 0.7214, 0.8468], ["O", 0.6972, 0.391, 0.28], ["O", 0.7148, 0.9716, 0.3627], ["O", 0.7739, 0.6386, 0.6834], ["O", 0.6531, 0.4103, 0.8377], ["O", 0.1582, 0.3184, 0.762], ["O", 0.1198, 0.2898, 0.5376], ["O", 0.5425, 0.6032, 0.4164], ["O", 0.884, 0.2553, 0.7412], ["O", 0.6893, 0.6992, 0.3149], ["O", 0.3449, 0.6808, 0.5234], ["O", 0.0759, 0.507, 0.5584], ["O", 0.5205, 0.7611, 0.6799], ["O", 0.665, 0.183, 0.4014], ["O", 0.9893, 0.0307, 0.3524], ["O", 0.4444, 0.2034, 0.4574], ["O", 0.1674, 0.0481, 0.2611], ["Nb", 0.6412, 0.752, 0.3734], ["O", 0.024, 0.294, 0.3479], ["Nb", 0.5769, 0.5256, 0.8549], ["O", 0.3501, 0.1067, 0.6518], ["O", 0.8915, 0.7858, 0.2459], ["Nb", 0.6421, 0.4855, 0.7166], ["O", 0.0354, 0.8382, 0.6796], ["O", 0.5963, 0.1454, 0.6061], ["O", 0.5789, 0.0382, 0.694], ["O", 0.5077, 0.3225, 0.5548], ["Nb", 0.216, 0.7036, 0.5574], ["Nb", 0.9028, 0.7451, 0.6259], ["H", 0.7844, 0.2822, 0.1892], ["H", 0.7585, 0.199, 0.2366], ["H", 0.6698, 0.6173, 0.2008], ["H", 0.692, 0.3325, 0.2512], ["H", 0.2598, 0.0574, 0.796], ["H", 0.2708, 0.2306, 0.8449], ["H", 0.6768, 0.3571, 0.8597], ["H", 0.1277, 0.0945, 0.8509]]}, "definitions": "The barrier for holes is the channel's valence edge less the insulator's, and that for electrons is the insulator's conduction edge less the channel's. By our own rule, the glass's valence edge passes over one filled level for every 20 anions, which in oxides usually puts it 0.2 to 0.7 eV under the highest, and with nitrogen can put it further. Its conduction edge passes over up to as many empty levels that are spread over fewer than ten atoms.", "run_times": ["r²SCAN and HSE06 on the channel in our DFT code, 2 runs (3 to 12 atoms): 8 to 30 s each on 16 vCPUs (AMD EPYC, Intel Xeon).", "melt, quench and vibrations of the glass with PET-MAD, 6 runs (98 atoms): 1,696 to 1,790 s each on 4 vCPUs (Intel Xeon).", "r²SCAN relaxation of the glass in our DFT code, 6 runs (98 atoms): 217 to 749 s each on 16 vCPUs (AMD EPYC, Intel Xeon).", "levels of the glass in our DFT code, once with HSE06 and twice with dielectric-dependent PBE0, 6 runs (98 atoms): 242 to 459 s each on 16 vCPUs (AMD EPYC).", "melt and quench of the film with PET-MAD, 16 runs (124 atoms): 790 to 2,065 s each on 4 vCPUs (AMD EPYC, Intel Xeon).", "relaxation of the sheet on the film with PET-MAD and D3, 16 runs (160 atoms): 297 to 2,039 s each on 4 vCPUs (AMD EPYC, Intel Xeon).", "r²SCAN+rVV10 relaxation of the stack in our DFT code, 16 runs (160 atoms): 59 to 132 s each on 16 vCPUs (AMD EPYC, Intel Xeon)."]}